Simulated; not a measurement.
{"formula": "MgAg2Au8", "space_group": "C2/m", "property": "optical response and colour of a metal", "method": {"name": "r²SCAN", "program": "dft", "known_error": "In our tests on 21 metals, its reflectance near 633 nm missed the measured one by 4 percentage points in the median, but by 19 to 28 in copper, TiN and AuAl₂, and in an earlier test by 38 in VN."}, "notes": ["The spectrum is that of independent particles, without local fields or spin–orbit coupling. The free electrons' damping isn't calculated, but taken as 0.1 eV. The transitions between bands are smeared by 0.1 eV, and their lifetimes, which would smooth peaks and dips, are left out.", "A reflectance is a flat surface's at normal incidence, and the colour is that of its mirror reflection in daylight. They and ε are means over polarisations. The film is free-standing and has that mean ε, and the sunlight is AM1.5G. The sphere is far smaller than the wavelength, and a value for a range is a mean over photon energy. The dip is the lowest clear local minimum from 390 to 750 nm, and its place is only rough.", "r²SCAN puts the filled d bands of Au too high, so any transitions from them begin too low, in a true metal by some tenths of an eV.", "The lowest plasmon is taken as the first energy at which ε₁ rises through zero with an ε₂ under 2, or under 5 if that zero is sharp."], "values": {"unscreened_plasma_energy_of_free_electrons_eV": 7.11, "least_unscreened_plasma_energy_over_polarisations_eV": 6.74, "polarisation_of_plasmon_and_onset": "none, as they are those of the mean ε", "lowest_plasmon_eV": null, "interband_onset_eV": null, "reflectance_percent": {"450 nm": 42, "550 nm": 81, "633 nm": 88, "650 nm": 89}, "permittivity_at_633_nm": {"ε1": -16, "ε2": 4.3}, "dip_in_reflectance": {"wavelength_nm": 420, "reflectance_percent": 39}, "interband_ε2": {"0.5 eV": 114, "0.75 eV": 67, "1 eV": 31, "1.25 eV": 14, "1.5 eV": 7.7, "2 eV": 3.5, "3 eV": 6.8, "5 eV": 4.3}, "plasmonic_quality_−ε1/ε2_at_633_nm": 3.6, "colour_CIELAB": {"L*": 91, "a*": -3, "b*": 31, "C*": 32}, "sunlight_absorbed_by_an_opaque_piece_percent": 20, "daylight_through_a_10_nm_film_percent": 55, "width_of_hyperbolic_range_eV": 0.0, "absorption_of_a_small_sphere_in_water_um2_per_um3": {"400 to 700 nm": 33, "700 to 1350 nm": 1.3}, "mean_interband_ε2_from_800_to_2500_nm": 41}, "structure": {"cell": {"a": 14.875, "b": 4.085, "c": 6.529, "beta": 105.33}, "sites": [["Mg", "2a", 0, 0, 0], ["Ag", "4i", 0.2749, 0, 0.3677], ["Au", "4i", 0.0904, 0, 0.4452], ["Au", "4i", 0.1812, 0, 0.911], ["Au", "4i", 0.3651, 0, 0.8219], ["Au", "4i", 0.4542, 0, 0.2705]], "relaxed_in": "r²SCAN", "starting_structure": "a calculated one from the Alexandria database"}, "ground_state": {"method": "r²SCAN", "program": "dft", "energy_above_hull_meV_per_atom": 2, "magnetic_order": "none"}, "notes_on_the_results": {"notes": ["The free electrons' plasma energy is 7.11 eV (7.3 at 37° from a, 7.2 along b and 6.7 at 53° from c). The mean ε₁ first rises through zero at 5.76 eV, but with an ε₂ of 3.9 that is too damped to count as a plasmon. With such a loss a zero counts only if its width is under a fifth of its energy, and this one's width is more than that energy. The mean ε has no plasmon up to 23 eV.", "Up to 8 eV, the mean ε₂ of the transitions between bands has a local peak of 7.7 at 3.4 eV. It is already over 1 at 0.3 eV, the lowest energy that is looked at, so no onset is given.", "At 633 nm, depending on the polarisation, the reflectance runs from 88 to 90%, a contrast of 2 points.", "Between 0.5 and 5 eV, a small sphere of it in water absorbs with its most prominent peak at 2.52 eV, where its cross-section for each volume is 65 μm² per μm³ and ε is −3.9 + 3.9i for the polarisation that absorbs most. By 5 eV that cross-section has risen further, to 88. The sphere's plasmon needs ε₁ near −3.5 and a small ε₂.", "From 5.68 eV to 5.84 eV, ε₁ is negative for one polarisation and positive for another. But to count as hyperbolic it has to be larger in size than ε₂ in both, and no such range is 0.05 eV wide. Within that stretch it comes nearest at 5.76 eV, where ε is −0.05 + 3.9i at 35° from c and 0.05 + 3.9i along b."]}, "run_times": {"this_property": ["r²SCAN single point with independent-particle optics (11 atoms, 360 k-points, 180-point k-mesh for the optics, 159 bands, k·p interpolation between the k-points): 70 s on 16 vCPUs (Intel Xeon)."]}}